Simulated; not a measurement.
{"formula": "Y4SnSeS2", "space_group": "P2/m", "property": "electric field gradients and quadrupole couplings", "method": {"name": "r²SCAN", "program": "dft", "known_error": "In our tests on 74 crystals, 83 quadrupole couplings of various elements lay typically 10% from the measured ones, and within 25% four times in five, though small ones can be far off."}, "notes": ["The gradients are for atoms at rest. Vzz is the tensor's principal value of largest size. A coupling is the size of eQVzz/h, for the isotope's tabulated quadrupole moment Q (Stone, IAEA, INDC(NDS)-0833, 2021). A site's number counts its element's sites in the structure's order.", "Spin–orbit coupling is left out, which can move the gradients at and beside Sn. In our tests it moved some heavy elements' by next to nothing, and Bi's in Bi₂Se₃ by over half."], "caution": "Some of these results are doubtful; see the notes after them.", "structure": {"cell": {"a": 7.086, "b": 4.069, "c": 7.086, "beta": 109.36}, "sites": [["Y", "2m", 0.2455, 0, 0.7336], ["Y", "2n", 0.2604, 0.5, 0.2678], ["Sn", "1a", 0, 0, 0], ["Se", "1e", 0.5, 0.5, 0], ["S", "1f", 0, 0.5, 0.5], ["S", "1g", 0.5, 0, 0.5]], "relaxed_in": "r²SCAN", "starting_structure": "a calculated one from the Alexandria database"}, "values": {"sites": {"Y1": {"Vzz_1e21_V_per_m2": -4.23, "asymmetry": 0.13}, "Y2": {"Vzz_1e21_V_per_m2": 4.49, "asymmetry": 0.15}, "Sn": {"Vzz_1e21_V_per_m2": 2.79, "asymmetry": 0.35}, "Se": {"Vzz_1e21_V_per_m2": 4.0, "asymmetry": 0.96}, "S1": {"Vzz_1e21_V_per_m2": -2.0, "asymmetry": 0.57, "Vzz_axis": "at 63° to its shortest bond (to Y)", "isotope": "33S", "quadrupole_coupling_size_MHz": 3.35, "highest_NQR_line_MHz": 1.76}, "S2": {"Vzz_1e21_V_per_m2": -1.79, "asymmetry": 0.1, "Vzz_axis": "at 47° to its shortest bond (to Y)", "isotope": "33S", "quadrupole_coupling_size_MHz": 3.01, "highest_NQR_line_MHz": 1.51}}}, "ground_state": {"method": "r²SCAN", "program": "dft", "energy_above_hull_meV_per_atom": 50, "magnetic_order": "none"}, "notes_on_the_results": {"notes": ["By Löwdin's projections, S1's p orbital along the axis of Vzz holds 1.60 electrons, and the two across it 1.57 each on average; S2's p orbital along the axis of Vzz holds 1.59 electrons, and the two across it 1.57 each on average. These counts move charge from anions to cations, so they compare only between sites with like neighbours, and to about 0.03 electron. In our tests an imbalance of under 0.2 electron followed the gradient poorly.", "At Y1, Y2, Sn and Se, a coarser mesh of k-points may change the gradient by up to a quarter, or by 0.04 × 10²¹ V/m² where it is small.", "Where the asymmetry is near 1, Vzz's sign and axis say little."]}, "run_times": {"this_property": ["r²SCAN single point with electric field gradients, 2 runs (8 atoms): 19 s (960 k-points) and 36 s (1,920 k-points) on 16 vCPUs (AMD EPYC).", "r²SCAN single point (8 atoms, 432 k-points): 13 s on 16 vCPUs (AMD EPYC).", "Together these used 18 vCPU-minutes."]}}